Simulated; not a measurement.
{"formula": "LaRhCuSn2", "space_group": "P4/nmm", "property": "electric field gradients and quadrupole couplings", "method": {"name": "r²SCAN", "program": "dft", "known_error": "In our tests on 74 crystals, 83 quadrupole couplings of various elements lay typically 10% from the measured ones, and within 25% four times in five, though small ones can be far off."}, "notes": ["The gradients are for atoms at rest. Vzz is the tensor's principal value of largest size. A coupling is the size of eQVzz/h, for the isotope's tabulated quadrupole moment Q (Stone, IAEA, INDC(NDS)-0833, 2021). A site's number counts its element's sites in the structure's order.", "Spin–orbit coupling is left out, which can move the gradients at and beside Sn. In our tests it moved some heavy elements' by next to nothing, and Bi's in Bi₂Se₃ by over half."], "caution": "Some of these results are doubtful; see the notes after them.", "values": {"sites": {"La": {"Vzz_1e21_V_per_m2": 7.22, "asymmetry": 0.0, "isotope": "139La", "quadrupole_coupling_size_MHz": 36.0, "highest_NQR_line_MHz": 7.71}, "Rh": {"Vzz_1e21_V_per_m2": -0.92, "asymmetry": 0.0}, "Cu": {"Vzz_1e21_V_per_m2": -1.03, "asymmetry": 0.0, "Vzz_axis": "along c", "isotope": "63Cu", "quadrupole_coupling_size_MHz": 5.48, "highest_NQR_line_MHz": 2.74}, "Sn1": {"Vzz_1e21_V_per_m2": -7.51, "asymmetry": 0.0}, "Sn2": {"Vzz_1e21_V_per_m2": null}}}, "structure": {"origin_choice": 2, "cell": {"a": 4.542, "c": 10.571}, "sites": [["La", "2c", 0.25, 0.25, 0.2428], ["Rh", "2c", 0.25, 0.25, 0.6275], ["Cu", "2a", 0.75, 0.25, 0], ["Sn", "2b", 0.75, 0.25, 0.5], ["Sn", "2c", 0.25, 0.25, 0.8729]], "relaxed_in": "r²SCAN", "starting_structure": "a calculated one from the Open Quantum Materials Database"}, "ground_state": {"method": "r²SCAN", "program": "dft", "energy_above_hull_meV_per_atom": 11, "magnetic_order": "none"}, "notes_on_the_results": {"notes": ["In 10²¹ V/m², Vzz comes out as +0.01 (asymmetry 0.00) at Sn2. That isn't given as a value, since it changes much with the k-points.", "By Löwdin's projections, Cu's d orbitals hold 9.74 electrons, and dxy + dx²−y² − (dxz + dyz)/2 − dz² is +0.01, with z along the axis of Vzz. These counts move charge from anions to cations, so they compare only between sites with like neighbours, and to about 0.03 electron. A positive imbalance makes Vzz more positive, but uneven p orbitals, which aren't counted, often outweigh it.", "At La, Rh and Sn1, a coarser mesh of k-points may change the gradient by up to a quarter, or by 0.04 × 10²¹ V/m² where it is small."]}, "run_times": {"this_property": ["r²SCAN single point with electric field gradients (10 atoms, 1,800 k-points): 14 s on 16 vCPUs (AMD EPYC).", "r²SCAN single point with electric field gradients (10 atoms, 800 k-points): 37 s on 4 vCPUs (AMD EPYC).", "r²SCAN single point (10 atoms, 384 k-points): 31 s on 4 vCPUs (AMD EPYC).", "Together these used 8.3 vCPU-minutes."]}}